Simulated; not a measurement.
{"film": "amorphous Ga₂O₃", "guest": "Y", "method": "Plane-wave PAW DFT in our DFT code, at Γ, in fixed periodic cells with one added atom of the guest. Many starts were proposed by a learned potential, and r²SCAN found every structure here, with a cutoff of 330 eV, coarse grids and a held total spin. Energies are single points at those structures, with a free spin and the program's search for lower electronic states, in r²SCAN, r²SCAN+rVV10 and PBEsol at 570 eV, and in HSE06 and DD-PBE0 at 510 eV. (The cutoffs are smooth, and the program's warnings quote their upper ends, 10% higher.) Another method may prefer another site, spin or path than r²SCAN's. DD-PBE0 is PBE0 with 1/ε∞ of exact exchange, here 0.29. A full shell with a wide gap was tested for a magnetic state only in r²SCAN. There is no spin–orbit coupling, and no thermal or zero-point term. A cell's highest filled and lowest empty Kohn–Sham levels are given where they lie at the guest, shifted for its images, which can put them outside the gap.", "cells": "The film is modelled by 6 periodic cells, with no surface, which were chosen from 8 for a low energy and a wide gap. First the learned potential PET-MAD-S 1.6 quenched them from the melt at a median rate of about 50 K/ps, with springs to keep hot anions from pairing. r²SCAN, in an earlier build of our DFT code, then aged each by keeping whichever of over 100 local disturbances lowered it, and r²SCAN+rVV10 relaxed it to zero stress. This record uses 2 of them.", "check_against_measurements": "We found no measured energy of solution or charge level to check these against. Ten ions' bonds in silica, two silicate glasses and As₂Se₃ were a mean of 3.7% from those in X-ray absorption, and mostly too long, which missed our mark of 3%. The measured ions have compensating charges nearby, which these lack, and six are in a glass of another composition.", "known_errors": "Cells scatter by a median 0.14 eV, and in 10 trials another seed's first search moved the stablest energy by a mean of 0.15 eV (each about 6% of a typical one), and at worst by 0.65 eV. In cells four times as large, 9 energies at charge +1 moved by a mean of 0.02 eV (about 1%), 16 at +2 by 0.10 eV (2%), and 10 at higher charges by 0.25 eV (5%), and at worst by 0.53 eV. About a tenth of charged sites have a potential that is centred away from the guest, and can be further off. VASP's r²SCAN, at the same structures, differed from 21 energies of solution by a mean of 0.04 eV (1.5%). A search twice as hard found a site over 0.1 eV lower for 16 of 81 charges, and ended that much higher for 3. Real films have rarer and deeper sites, and other defects, than a few small cells do, and their density may differ.", "film_alone": {"atoms_in_a_cell": {"Ga": 42, "O": 63}, "density_g_per_cm3": 5.33, "r²SCAN_permittivity_at_Γ_as_a_median_of_three_cells": {"static": 11.27, "optical": 3.47}, "gap_at_Γ_eV": {"r²SCAN": 2.6, "r²SCAN+rVV10": 2.55, "PBEsol": 1.95, "HSE06": 3.78, "DD-PBE0": 4.93}}, "definitions": "An energy of solution is that of moving one atom from its own crystal (hcp Y, relaxed in each semilocal method on a dense mesh), or from the vacuum, to the lowest site found in a cell. Any electrons go to or from the middle of that method's gap. A real contact sets another Fermi level, and each eV higher adds the charge × 1 eV, so a negative energy needn't mean that the metal dissolves. A charge is the whole cell's, and needn't be the guest's oxidation state. Its images are corrected by Kumagai and Oba's scheme. Charges from 0 to +3 were tried. A learned potential relaxed over 100 starts in a cell, in its voids and its bonds, and at each charge r²SCAN relaxed the lowest few and some others. In cell 1 r²SCAN also started from low sites found there for Pt, Au and In. In cell 2 r²SCAN also started from low sites found there for In, Mn and Rh. The guest replaces no atom, so a slow reaction with the film could end lower. A charge has values only if r²SCAN leaves no loose electron, hole or spin in the film in at least half of the cells, though the film's own bonds may take up or give a pair of electrons. A level under 0 or over the gap lies in a band. Two of the film's atoms count as bonded up to 0.33 Å over their covalent radii's sum, unless both are Si, Ge, B or P and they share two or more N, O or C neighbours. A bond is listed as broken or made only if their distance also changes by over 0.5 Å, and a metal's contacts with metals, Si or Ge aren't listed.", "stablest_charge_at_mid-gap": {"r²SCAN": "+3", "r²SCAN+rVV10": "+3", "PBEsol": "+3", "HSE06": "+3", "DD-PBE0": "+3"}, "its_mean_energy_of_solution_eV": {"from_its_crystal": {"r²SCAN": -8.18, "r²SCAN+rVV10": -8.49, "PBEsol": -8.0}, "from_the_free_atom": {"r²SCAN": -12.29, "r²SCAN+rVV10": -12.82, "PBEsol": -12.61, "HSE06": -12.66, "DD-PBE0": -12.97}}, "references'_moments_μB": {"the_free_atom": 1.0, "an_atom_of_its_crystal": {"r²SCAN": 0.7, "r²SCAN+rVV10": 0.6, "PBEsol": 0.0}}, "methods_agree_on": {"the_sign_from_its_crystal": true, "the_sign_from_the_free_atom": true}, "by_charge": {"+3": {"mean_from_its_crystal_eV": {"r²SCAN": -8.18, "r²SCAN+rVV10": -8.49, "PBEsol": -8.0}, "mean_from_the_free_atom_eV": {"r²SCAN": -12.29, "r²SCAN+rVV10": -12.82, "PBEsol": -12.61, "HSE06": -12.66, "DD-PBE0": -12.97}, "r²SCAN_lowest_sites": {"cell 1": {"from_its_crystal_eV": -7.86, "the_same_in_VASP_6.6.1_eV": -7.84, "charge_correction_in_that_eV": 1.4, "film's_bonds_changed": {"broken": {"Ga–O": 6}, "made": {"Ga–O": 3}}, "neighbours_Å": "O 2.14, O 2.19, O 2.27, O 2.41, O 2.47, O 2.97", "guest's_Bader_charge_e": 2.28, "cell's_moment_μB": 0, "atoms_within_3.6_Å_of_the_guest_xyz": "O -0.39 -1.56 -1.41; O -0.75 -1.65 1.23; O -1.83 0.93 0.97; O -1.39 1.16 -1.60; O 2.44 -0.32 -0.24; O 1.79 -0.55 2.31; Ga -0.41 -3.09 -0.04; Ga -2.01 2.45 -0.40; Ga 0.67 -1.29 -2.85; O 1.64 0.38 -2.73; O 1.43 -2.86 0.51; O 0.12 2.20 2.63; Ga 1.63 1.23 2.93; Ga 1.41 -2.36 2.29; Ga -2.07 -1.56 2.47; Ga -3.02 0.34 -1.93"}, "cell 2": {"from_its_crystal_eV": -8.49, "charge_correction_in_that_eV": 1.15, "film's_bonds_changed": {"broken": {"Ga–O": 11}, "made": {"Ga–O": 14}}, "neighbours_Å": "O 2.25, O 2.27, O 2.28, O 2.29, O 2.29, O 2.34, O 3.15", "guest's_Bader_charge_e": 2.31, "cell's_moment_μB": 0, "atoms_within_3.6_Å_of_the_guest_xyz": "O -1.89 0.81 -0.92; O -1.01 0.46 1.97; O -0.05 -1.01 -2.05; O 0.32 2.22 -0.47; O 2.17 -0.05 0.74; O -1.12 -1.88 0.83; O 1.10 -2.95 -0.09; Ga 0.09 -2.74 -1.66; Ga -1.59 -1.19 2.64; Ga 2.49 1.48 1.67; Ga -2.07 2.60 -0.62; Ga -3.34 -0.27 -0.52; Ga 0.98 2.65 -2.13; O 1.41 1.06 -3.07; Ga 0.19 -3.20 1.58"}}}}, "charges_with_no_value": {"0": "In r²SCAN an electron lies in the film, away from the guest, in most or all of the cells.", "+1": "In r²SCAN an electron lies in the film, away from the guest, in most or all of the cells.", "+2": "In r²SCAN an electron lies in the film, away from the guest, in most or all of the cells."}, "run_times": ["relaxations with a learned potential, and not DFT, 16 runs (106 atoms): 4 to 16 s each on one shared H100.", "relaxations at each charge, in r²SCAN at the searches' cutoff, in our DFT code, 2 runs (106 atoms): 61 to 68 s each on one H100.", "relaxations at each charge, in r²SCAN at the searches' cutoff, in our DFT code, 3 runs (106 atoms): 2 to 262 s each on 4 vCPUs (AMD EPYC 9755).", "single points in r²SCAN, then r²SCAN+rVV10, then PBEsol, with the search for lower states, in our DFT code, 4 runs (105 to 106 atoms): 54 to 119 s each on 8 vCPUs (AMD EPYC, AMD EPYC 9755).", "single points in HSE06, then DD-PBE0, with the search for lower states, in our DFT code, 2 runs (105 atoms): 13 s each on one H200.", "relaxations of the film with the guest taken out, in r²SCAN at the searches' cutoff, in our DFT code, 2 runs (105 atoms): 76 to 197 s each on 4 vCPUs (AMD EPYC 9755).", "single points in r²SCAN, with the search for lower states, in our DFT code, 2 runs (105 atoms): 58 to 64 s each on 8 vCPUs (AMD EPYC 9755).", "single points in HSE06, then DD-PBE0, with the search for lower states, in our DFT code, 2 runs (106 atoms): 14 to 16 s each on one H100.", "the free atom in r²SCAN, in our DFT code (1 atoms): 145 s on 8 vCPUs (AMD EPYC).", "the free atom in r²SCAN+rVV10, in our DFT code (1 atoms): 207 s on 8 vCPUs (AMD EPYC).", "the free atom in PBEsol, in our DFT code (1 atoms): 84 s on 8 vCPUs (AMD EPYC).", "the free atom in HSE06, in our DFT code (1 atoms): 171 s on 8 vCPUs (AMD EPYC).", "the free atom in DD-PBE0, in our DFT code (1 atoms): 129 s on 8 vCPUs (AMD EPYC).", "the guest's own crystal, relaxed in r²SCAN, in our DFT code (2 atoms): 64 s on 8 vCPUs (AMD EPYC).", "the guest's own crystal, relaxed in r²SCAN+rVV10, in our DFT code (2 atoms): 63 s on 8 vCPUs (AMD EPYC).", "the guest's own crystal, relaxed in PBEsol, in our DFT code (2 atoms): 26 s on 8 vCPUs (AMD EPYC)."]}